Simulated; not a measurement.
{"title": "Diffusion of Hf through PtAl₂, by Al vacancies", "series": ["Guests in PtAl₂, on the Al site", "Hf in intermetallic compounds, on a host atom's site"], "method": "Plane-wave PAW DFT in our DFT code, in a neutral periodic cell of the ideal crystal, of fixed size, at 0 K, with no zero-point energy or spin–orbit coupling. The learned potential PET-OMat-S 1.0 proposed starting structures, and gives none of the values. r²SCAN relaxed them with quicker settings: a 2×2×2 k-mesh, a smearing of 0.2 eV, coarser grids, larger cores for a host's late metals, and plane waves that fade out around 390 eV. r²SCAN's energies are single points at those structures, on a 6×6×6 mesh (interpolated from a coarser one) with that cutoff at 570 eV and a search for lower electronic and magnetic states, and are extrapolated from a smearing of 0.1 eV to none. PBEsol, RPBE and optB86b-vdW gave single points on the coarse mesh, with spin only where r²SCAN has moments and with those structures stretched to each one's own lattice, and take r²SCAN's correction for the mesh.", "search": "The potential found 13 forms and tried 48 paths between them. r²SCAN then made 14 relaxations, screened the saddles that could matter by single points, and made 3 climbing-image elastic bands, from bent starts. No saddle's vibrations were calculated. The search allows one vacancy, within 5.4 Å of the guest, and at most one host atom on a wrong site, so it leaves out clusters of vacancies. This is diffusion through the perfect lattice, while in a real film grain boundaries are often much faster.", "definitions": "The migration barrier is the highest saddle of the lowest path found on which the guest can travel without end, over the defect's lowest form. The pair has to travel as a whole, so the vacancy must also get round the guest, or leave it and come back. A binding energy is positive where the two attract. The activation energies are the highest saddle over the lone guest on its site, with and without the cost of making the vacancy, and hold at low temperature while few guests are paired. But where a vacancy costs less than the binding energy, most guests on these sites are paired in equilibrium, so the one with equilibrium vacancies counts from the pair, and equals the migration barrier. Clusters aren't allowed for. A guest that prefers another sort of site has to pay that difference too. A removed host atom goes to a reservoir at either of two limits. Each is where the host meets that pure element (face-centred cubic Pt; face-centred cubic Al) or, if that comes first, where the other element's vacancies cost nothing. Each method has its own limits, which are named as in r²SCAN. These are outer bounds, which ignore antisites, the host's other compounds and any that the guest would form. A relaxation volume is by how much the defect would swell a free crystal, and directions are on the conventional cell's three axes.", "known_errors": "Against measurements, the main method's activation energies with equilibrium vacancies, taken at a pure element's chemical potential or midway between the two and not at these records' narrower limits, were 51% off on average (2.25 eV, and at worst 101% too high, for Mo in MoSi₂) for 10 cases in TiC, ZrC, NbC, NiAl, MoSi₂, TiSi₂, CoSi₂ and TiN, and 9 were too high. That misses our mark for the values. The other functionals erred alike. The cell's size and the search's limits explain a part. The rest, which wasn't tested, is probably that real samples are off stoichiometry, and diffuse by clusters of defects or along boundaries. So diffusion in a real film may be many decades faster. The barrier wasn't checked apart from the other terms. In tests, a final mesh 1.6 times as dense moved 9 barriers by 0.01 eV on average (0.4% of their size, and 0.03 eV at most), and 21 vacancies' formation energies by 0.03 eV on average (1.4% of their size, and 0.13 eV at most). Cells of twice the size moved 14 barriers by 0.09 eV on average (3.0% of their size, and 0.39 eV at most), and 12 vacancies' formation energies by 0.07 eV on average (2.3% of their size, and 0.29 eV at most). VASP in our DFT code's place moved 7 barriers by 0.01 eV on average (0.3% of their size, and 0.02 eV at most), and 4 vacancies' formation energies by 0.01 eV on average (0.3% of their size, and 0.02 eV at most). The search can miss a lower path or form. Of 53 routes that a test searched again, twice as hard and with other potentials, 4 ended with a saddle or a resting form over 0.1 eV lower, and 2 with one that much higher, by up to 23% of the barrier. Binding energies are less sure in proportion. The denser mesh moved 7 of them by 0.03 eV on average (9% of their size, and 0.06 eV at most), and the larger cells moved 10 by 0.04 eV (10%, and 0.14 eV at most).", "host": {"name": "PtAl₂", "structure": "fluorite", "space_group": "Fm-3m (225)", "r²SCAN lattice constants, Å": [5.906, 5.906, 5.906], "r²SCAN bulk modulus, GPa": 141, "supercell": "96 sites, at least 11.81 Å from their images", "formation energy, eV per atom": {"r²SCAN": -0.97, "PBEsol": -0.87, "RPBE": -0.88, "optB86b-vdW": -0.88}, "r²SCAN mean Bader charges, e": {"Pt": -4.03, "Al": 2.02}, "r²SCAN chemical potentials, in eV from the pure elements'": {"Pt-rich": {"Pt": 0.0, "Al": -1.45}, "Al-rich": {"Pt": -2.9, "Al": 0.0}}}, "values": {"migration barrier, eV": {"r²SCAN": 1.07, "PBEsol": 1.0, "RPBE": 0.95, "optB86b-vdW": 0.98}, "vacancy's formation energy, eV": {"against pure Al": {"r²SCAN": 2.47, "PBEsol": 2.51, "RPBE": 2.12, "optB86b-vdW": 2.34}, "Pt-rich": {"r²SCAN": 1.02, "PBEsol": 1.21, "RPBE": 0.8, "optB86b-vdW": 1.01}, "Al-rich": {"r²SCAN": 2.47, "PBEsol": 2.51, "RPBE": 2.12, "optB86b-vdW": 2.34}}, "activation energy with equilibrium vacancies, eV": {"Pt-rich": {"r²SCAN": 1.89, "PBEsol": 2.01, "RPBE": 1.59, "optB86b-vdW": 1.81}, "Al-rich": {"r²SCAN": 3.34, "PBEsol": 3.31, "RPBE": 2.91, "optB86b-vdW": 3.14}}, "binding energy of the lowest pair, eV": {"r²SCAN": 0.2, "PBEsol": 0.19, "RPBE": 0.17, "optB86b-vdW": 0.18}, "activation energy at a fixed concentration of vacancies, eV": {"r²SCAN": 0.87, "PBEsol": 0.8, "RPBE": 0.78, "optB86b-vdW": 0.8}, "r²SCAN binding energy of a pair 5.11 Å apart, eV": 0.2, "the path's highest hop that moves the guest": {"in which": "the guest moves 1.87 Å", "its top over the lowest pair, eV": {"r²SCAN": 0.86, "PBEsol": 0.79, "RPBE": 0.78, "optB86b-vdW": 0.79}}, "directions": "That barrier is for travel in all three dimensions.", "agreement": "r²SCAN, PBEsol, RPBE and optB86b-vdW put the migration barrier from 0.95 to 1.07 eV, a spread of 11% of r²SCAN's value."}, "rates": {"about": "Each is log₁₀ of a rate in s⁻¹, as ν exp(−E/kT) with that functional's energy. ν is 4.6 THz, the frequency in a sine-shaped well of the limiting hop's r²SCAN height, length and mass. That leaves out the entropy and the number of equivalent hops, which can add two or more decades, and an error of 0.1 eV is 0.75 decades at 400 °C.", "one pair's passages over the highest saddle": {"100 °C": {"r²SCAN": -1.8, "PBEsol": -0.8, "RPBE": -0.2, "optB86b-vdW": -0.5}, "400 °C": {"r²SCAN": 4.7, "PBEsol": 5.2, "RPBE": 5.5, "optB86b-vdW": 5.3}, "800 °C": {"r²SCAN": 7.6, "PBEsol": 8.0, "RPBE": 8.2, "optB86b-vdW": 8.1}}}, "the lowest form, in r²SCAN": {"form": "The guest is on a site of Al, 0.12 Å from its centre. Empty site: Al (5.0 Å from the guest).", "guest's nearest atoms' distances, Å": {"Pt": [2.58, 2.63, 2.63, 2.63], "Al": [3.0, 3.01, 3.01, 3.07, 3.07, 3.07]}, "guest's Bader charge, e": 1.78, "guest's Bader volume, Å³": 14.1, "guest's moment, μB": 0.0, "relaxation volume, Å³": 2.0, "atoms around the guest (x y z from it, Å)": "Pt -1.49 1.49 -1.49; Pt -1.46 -1.55 1.55; Pt 1.55 -1.55 -1.45; Pt 1.55 1.46 1.55; Al 0.04 -0.04 -3.00; Al -3.00 -0.04 0.05; Al 0.05 3.01 0.05; Al 0.06 -3.07 0.06; Al 3.07 -0.06 0.07; Al 0.06 -0.06 3.07"}, "the highest saddle, in r²SCAN": {"on a hop in which": "an atom of Al moves 2.93 Å", "that atom's nearest atoms' distances, Å": {"Pt": [2.41, 2.41, 3.04, 3.04], "Al": [2.91, 2.93, 2.93, 2.98]}, "guest's nearest atoms' distances, Å": {"Pt": [2.6, 2.62, 2.65, 2.66], "Al": [3.04, 3.04, 3.04, 3.06, 3.13]}, "guest's Bader charge, e": 1.8, "guest's Bader volume, Å³": 14.8, "guest's moment, μB": 0.0, "relaxation volume, Å³": 4.0, "atoms around the guest (x y z from it, Å)": "Pt -1.31 -1.60 1.59; Pt -1.21 1.69 -1.60; Pt 1.62 -1.49 -1.48; Pt 1.64 1.47 1.49; Al 0.18 -0.01 3.03; Al 0.16 0.02 -3.03; Al 0.17 -3.04 0.01; Al 0.23 3.05 0.01; Al 3.13 -0.02 0.01"}, "path": {"about": "Energies here are r²SCAN's with the quicker settings, over form A, which is the lowest with the final ones. These hops can be repeated without end, and each round advances the guest by 2.09 Å along [1 1 0] on average.", "forms": {"A": {"energy, eV": 0.0, "form": "The guest is on a site of Al, 0.12 Å from its centre. Empty site: Al (5.0 Å from the guest)."}, "B": {"energy, eV": 0.04, "form": "The guest is on a site of Al, 0.22 Å from its centre. Empty site: Al (2.7 Å from the guest)."}, "C": {"energy, eV": 0.22, "form": "The guest is on a site of Al, 0.03 Å from its centre. Empty site: Al (4.2 Å from the guest)."}, "D": {"energy, eV": 0.51, "form": "The guest lies off the sites, 2.03 Å from the nearest. Empty sites: Al (2.0 Å from the guest), Al (2.0 Å from the guest)."}}, "hops": [{"from": "B", "to": "C", "in which": "an atom of Al moves 2.93 Å", "top, eV": 1.07}, {"from": "C", "to": "B", "in which": "an atom of Al moves 2.93 Å", "top, eV": 1.07}, {"from": "B", "to": "D", "in which": "the guest moves 1.87 Å", "top, eV": 0.89}, {"from": "D", "to": "B", "in which": "the guest moves 1.87 Å", "top, eV": 0.89}]}, "run_times": ["r²SCAN relaxation of the perfect supercell, in our DFT code (96 atoms): 54 s on 16 vCPUs (Intel Xeon).", "r²SCAN single points at the full cutoff, on the fine mesh with a search for lower electronic states, and on the coarse mesh, in our DFT code, 7 runs (95 to 96 atoms): 28 to 35 s each on one H100.", "single points in PBEsol, RPBE, optB86b-vdW, in our DFT code, 4 runs (95 to 96 atoms): 12 to 31 s each on one H100.", "relaxations of a reference crystal or molecule in each functional, in our DFT code, 8 runs (1 to 3 atoms): 6 to 38 s each on 8 vCPUs (AMD EPYC).", "a search for forms and paths with the learned potential PET-OMat-S 1.0, which only proposes structures (95 atoms): 728 s on 8 vCPUs (AMD EPYC).", "a stretch of the search for the lowest path, which is many r²SCAN relaxations and elastic bands, in our DFT code (95 atoms): 81 s on one H100.", "a search for single sites' forms with the learned potential PET-OMat-S 1.0, which only proposes structures, 2 runs (95 to 96 atoms): 46 to 190 s each on 4 vCPUs (AMD EPYC, Intel Xeon).", "r²SCAN relaxations of one site, in our DFT code, 2 runs (95 to 96 atoms): 23 to 30 s each on 8 vCPUs (AMD EPYC, AMD EPYC 9755)."]}